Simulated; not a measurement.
{"material": "amorphous La₀.₈Al₀.₂O₁.₂₉N₀.₁₄ on Si₃Ge", "family": "amorphous insulators on silicon, germanium and other cubic channels", "design": {"channel": "Si3Ge", "host": "La", "guest": "Al", "share": 0.2, "nitrogen": 0.1}, "what": "one cell of amorphous La₀.₈Al₀.₂O₁.₂₉N₀.₁₄", "formula": "Al8La32N6O51", "method": "Quenched from the melt with the learned potential PET-MAD, which also gave the vibrations, and relaxed with its cell in r²SCAN (our DFT code). The gap with vibrations is from one snapshot, so its difference from the gap at rest is noisy. A gap is at Γ. It passes over one filled level for every 20 anions, and up to as many empty ones that are spread over fewer than ten atoms. The optical permittivity is from r²SCAN in VASP.", "check_against_measurements": {"summary": "This method failed its check, against internal photoemission from one group on 12 channels and photoemission from seven groups on silicon. Between channels, a change in the insulator's conduction edge over the channel's valence edge was 0.68 eV off (root mean square), where 0.5 was allowed and predicting no change gives 0.70. A change of insulator was 0.69 eV off for electrons, against 0.64, and 0.87 for holes, against 0.92. Without silica, both were about twice as far off as predicting no change. Against internal photoemission, the conduction edges of insulators other than silica lay 0.5 eV too low on silicon, on average, and 0.5 eV too high on germanium. Barriers for holes were 0.7 eV too high on average, and Al₂O₃'s and HfO₂'s on silicon 0.9 to 2.3 eV too high. Nine of the alloy channels weren't compared, SiGe among them. The channel's gap, which the barrier for electrons subtracts, is unchecked, as are the density, the permittivity and the bonds.", "properties": {}}, "caveats": ["By our own rule, a cell is partly crystallised if its cations' strongest Bragg peak is over half a perfect crystal's. Glassy ones have 0.15 to 0.4 of it, and some lie between.", "The hybrid's gaps of these glasses can miss those of real films by about 2 eV either way. Silica's is 9.9 eV against a measured 8.9 (Afanas'ev and Stesmans, 2000)."], "quench_ps": 13.8, "partly_crystallised": false, "density_g_cm3": 5.535, "optical_permittivity_zz": 4.107, "gap_ev": {"r2scan": 2.883, "hse06": 3.669, "dielectric_dependent_pbe0": 4.342, "dielectric_dependent_pbe0_with_vibrations": 4.355}, "cations": {"Al": {"anions_around": 4.0, "median_bond_angstrom": 1.776}, "La": {"anions_around": 6.094, "median_bond_angstrom": 2.459}}, "largest_force_left_ev_angstrom": 0.042, "structure_from_learned_potential": {"lattice_angstrom": [[11.777, 0.0, 0.0], [0.0, 11.777, 0.0], [0.0, 0.0, 11.777]], "sites_fractional": [["O", 0.7786, 0.541, 0.0153], ["O", 0.555, 0.602, 0.0469], ["O", 0.0113, 0.4715, 0.3098], ["O", 0.3918, 0.4755, 0.2059], ["Al", 0.9458, 0.6716, 0.6696], ["La", 0.7015, 0.7486, 0.9827], ["O", 0.7819, 0.2467, 0.8236], ["Al", 0.5793, 0.2118, 0.3561], ["La", 0.2077, 0.4981, 0.2877], ["O", 0.4383, 0.1802, 0.3956], ["O", 0.6084, 0.3601, 0.0586], ["La", 0.9265, 0.6021, 0.1617], ["O", 0.9934, 0.1384, 0.2004], ["O", 0.8967, 0.7691, 0.0391], ["O", 0.9559, 0.7473, 0.2892], ["Al", 0.667, 0.3031, 0.1825], ["La", 0.1673, 0.1342, 0.288], ["O", 0.3582, 0.2725, 0.6388], ["La", 0.1258, 0.8103, 0.3767], ["La", 0.8441, 0.4484, 0.8317], ["O", 0.2002, 0.3146, 0.2105], ["O", 0.1152, 0.0889, 0.6715], ["La", 0.3869, 0.2941, 0.1047], ["N", 0.8148, 0.3126, 0.2202], ["La", 0.434, 0.3881, 0.797], ["La", 0.2765, 0.1114, 0.8946], ["La", 0.6259, 0.9581, 0.2051], ["O", 0.9747, 0.6027, 0.8053], ["Al", 0.765, 0.4058, 0.3386], ["O", 0.6307, 0.4841, 0.8399], ["O", 0.9572, 0.0023, 0.9381], ["La", 0.9981, 0.3301, 0.1401], ["La", 0.2595, 0.6179, 0.6338], ["Al", 0.6383, 0.4911, 0.9892], ["La", 0.0192, 0.8032, 0.8889], ["La", 0.5083, 0.8995, 0.8368], ["La", 0.449, 0.411, 0.497], ["N", 0.6594, 0.7766, 0.7933], ["La", 0.345, 0.6098, 0.0552], ["O", 0.5178, 0.5945, 0.4402], ["O", 0.0657, 0.6498, 0.5775], ["La", 0.4802, 0.7888, 0.4343], ["La", 0.7911, 0.7328, 0.4067], ["La", 0.7639, 0.9091, 0.6719], ["La", 0.1694, 0.2919, 0.6329], ["O", 0.2308, 0.4525, 0.7345], ["O", 0.5819, 0.3244, 0.6238], ["O", 0.8808, 0.0818, 0.6264], ["O", 0.2518, 0.0183, 0.4217], ["O", 0.8272, 0.3501, 0.46], ["O", 0.1989, 0.908, 0.9183], ["N", 0.8269, 0.608, 0.5874], ["O", 0.1315, 0.9359, 0.2168], ["O", 0.7726, 0.5542, 0.3121], ["O", 0.4456, 0.5359, 0.6553], ["La", 0.9732, 0.4758, 0.5085], ["Al", 0.3966, 0.036, 0.4], ["O", 0.3289, 0.429, 0.9693], ["O", 0.9665, 0.3483, 0.9469], ["La", 0.2528, 0.9369, 0.6141], ["O", 0.2376, 0.4523, 0.4832], ["N", 0.6075, 0.365, 0.3238], ["O", 0.3706, 0.0265, 0.7444], ["O", 0.3324, 0.7899, 0.738], ["La", 0.4982, 0.1344, 0.6337], ["La", 0.95, 0.948, 0.1352], ["O", 0.3911, 0.7945, 0.9754], ["O", 0.2951, 0.1061, 0.1048], ["O", 0.602, 0.1677, 0.2068], ["O", 0.4394, 0.9466, 0.2887], ["O", 0.2868, 0.7692, 0.4944], ["O", 0.0402, 0.9277, 0.502], ["O", 0.0996, 0.5249, 0.096], ["O", 0.2804, 0.7169, 0.2154], ["O", 0.6709, 0.1456, 0.4529], ["O", 0.933, 0.8148, 0.7169], ["La", 0.1327, 0.4643, 0.8991], ["La", 0.7651, 0.2524, 0.6206], ["O", 0.4467, 0.9717, 0.525], ["O", 0.6349, 0.0457, 0.7521], ["N", 0.6241, 0.9422, 0.0097], ["La", 0.5696, 0.5641, 0.2536], ["O", 0.1552, 0.2521, 0.8399], ["La", 0.6399, 0.1506, 0.9334], ["La", 0.6315, 0.6225, 0.6628], ["La", 0.8572, 0.151, 0.3534], ["Al", 0.016, 0.062, 0.561], ["N", 0.4575, 0.2087, 0.9055], ["O", 0.6287, 0.7634, 0.2826], ["O", 0.9574, 0.3511, 0.6749], ["O", 0.2013, 0.6667, 0.899], ["Al", 0.279, 0.7898, 0.8754], ["O", 0.0354, 0.1692, 0.4545], ["O", 0.8109, 0.976, 0.2693], ["La", 0.9718, 0.164, 0.8282], ["La", 0.3064, 0.9042, 0.1325], ["O", 0.6564, 0.8003, 0.539]]}, "structure_after_r2scan": {"lattice_angstrom": [[12.154, -0.171, 0.1], [-0.171, 11.55, 0.227], [0.1, 0.227, 11.894]], "sites_fractional": [["O", 0.7766, 0.5465, 0.0002], ["O", 0.562, 0.6013, 0.0416], ["O", 0.0453, 0.5667, 0.3456], ["O", 0.3966, 0.4612, 0.2029], ["Al", 0.9481, 0.6707, 0.6855], ["La", 0.7112, 0.7527, 0.979], ["O", 0.788, 0.25, 0.8152], ["Al", 0.5983, 0.218, 0.3601], ["La", 0.2106, 0.488, 0.2842], ["O", 0.4607, 0.1906, 0.3945], ["O", 0.622, 0.3551, 0.0592], ["La", 0.9283, 0.5973, 0.168], ["O", 0.98, 0.1228, 0.2152], ["O", 0.9008, 0.7658, 0.0373], ["O", 0.9392, 0.7688, 0.2734], ["Al", 0.6897, 0.3127, 0.1817], ["La", 0.1554, 0.1145, 0.3032], ["O", 0.361, 0.2728, 0.6451], ["La", 0.1049, 0.771, 0.3831], ["La", 0.8482, 0.4551, 0.8293], ["O", 0.1929, 0.2978, 0.2153], ["O", 0.1016, 0.0808, 0.6693], ["La", 0.3814, 0.2841, 0.1039], ["N", 0.8346, 0.3433, 0.2166], ["La", 0.4282, 0.389, 0.7958], ["La", 0.2773, 0.1046, 0.8904], ["La", 0.6125, 0.9655, 0.1962], ["O", 0.9944, 0.6078, 0.8173], ["Al", 0.7731, 0.4186, 0.339], ["O", 0.623, 0.4757, 0.8388], ["O", 0.9627, 0.0041, 0.9453], ["La", 0.0049, 0.3055, 0.122], ["La", 0.2611, 0.6142, 0.6206], ["Al", 0.6409, 0.4903, 0.9836], ["La", 0.0172, 0.8187, 0.8876], ["La", 0.5123, 0.9043, 0.8458], ["La", 0.4466, 0.4066, 0.4939], ["N", 0.6534, 0.7775, 0.7958], ["La", 0.3585, 0.6052, 0.0538], ["O", 0.4809, 0.5903, 0.4108], ["O", 0.0579, 0.6607, 0.5829], ["La", 0.4709, 0.7873, 0.4303], ["La", 0.776, 0.7682, 0.3763], ["La", 0.7544, 0.9083, 0.6643], ["La", 0.175, 0.2878, 0.6282], ["O", 0.2328, 0.4548, 0.735], ["O", 0.5843, 0.3263, 0.6166], ["O", 0.8731, 0.0714, 0.5922], ["O", 0.2693, 0.0754, 0.4506], ["O", 0.8337, 0.3555, 0.4567], ["O", 0.1948, 0.9041, 0.9277], ["N", 0.8328, 0.5716, 0.6443], ["O", 0.1294, 0.921, 0.2282], ["O", 0.7762, 0.5711, 0.3145], ["O", 0.4483, 0.5435, 0.6463], ["La", 0.9709, 0.4824, 0.5212], ["Al", 0.4011, 0.0494, 0.4015], ["O", 0.325, 0.4244, 0.9714], ["O", 0.9714, 0.3411, 0.9362], ["La", 0.2461, 0.9372, 0.607], ["O", 0.2407, 0.4428, 0.4844], ["N", 0.6268, 0.3719, 0.3198], ["O", 0.3709, 0.0149, 0.7437], ["O", 0.2872, 0.778, 0.7371], ["La", 0.4945, 0.1315, 0.6295], ["La", 0.9464, 0.937, 0.1475], ["O", 0.3866, 0.8004, 0.9689], ["O", 0.2906, 0.0987, 0.0967], ["O", 0.64, 0.169, 0.221], ["O", 0.4238, 0.9583, 0.2875], ["O", 0.2796, 0.7765, 0.4843], ["O", 0.0589, 0.9315, 0.4885], ["O", 0.0786, 0.4944, 0.1137], ["O", 0.2777, 0.6957, 0.2091], ["O", 0.6761, 0.1475, 0.4626], ["O", 0.9186, 0.8154, 0.7201], ["La", 0.1357, 0.4673, 0.8983], ["La", 0.761, 0.2532, 0.619], ["O", 0.4493, 0.9679, 0.5183], ["O", 0.6363, 0.0555, 0.7413], ["N", 0.6286, 0.9527, 0.0049], ["La", 0.5692, 0.5607, 0.2471], ["O", 0.1583, 0.2431, 0.8393], ["La", 0.6394, 0.1639, 0.9234], ["La", 0.6364, 0.6155, 0.6719], ["La", 0.854, 0.1475, 0.3618], ["Al", 0.0143, 0.0567, 0.5538], ["N", 0.4576, 0.2084, 0.9063], ["O", 0.6125, 0.7695, 0.2744], ["O", 0.9784, 0.3406, 0.6717], ["O", 0.2055, 0.6584, 0.9352], ["Al", 0.2696, 0.7857, 0.8817], ["O", 0.0316, 0.1717, 0.4488], ["O", 0.7912, 0.9592, 0.2796], ["La", 0.9756, 0.169, 0.8224], ["La", 0.2921, 0.8952, 0.1363], ["O", 0.6578, 0.7869, 0.5341]]}, "run_times": ["r²SCAN and HSE06 on the channel's crystal in our DFT code (8 atoms): 120 s on 16 vCPUs (Intel Xeon).", "melt, quench and vibrations of the glass with PET-MAD, 6 runs (97 atoms): 1,445 to 1,793 s each on 4 vCPUs (AMD EPYC).", "r²SCAN relaxation of the glass in our DFT code, 6 runs (97 atoms): 278 to 640 s each on 16 vCPUs (AMD EPYC, Intel Xeon).", "levels of the glass in our DFT code, once with HSE06 and twice with dielectric-dependent PBE0, 6 runs (97 atoms): 256 to 972 s each on 16 vCPUs (AMD EPYC, Intel Xeon).", "melt and quench of the insulator on the channel with PET-MAD, 10 runs (213 atoms): 917 to 1,190 s each on 16 vCPUs (AMD EPYC, Intel Xeon).", "r²SCAN relaxation of the stack in our DFT code, 10 runs (213 atoms): 337 to 644 s each on 16 vCPUs (Intel Xeon)."]}